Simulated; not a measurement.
{"formula": "Ba2CuO2I", "space_group": "P2_1/m", "property": "spin–orbit splittings at the band edges", "method": {"name": "r²SCAN with spin–orbit coupling", "program": "dft", "known_error": "In our tests on 11 semiconductors with no atom heavier than tellurium, r²SCAN's split-off energies were typically 5% under the measured ones (in Carrier and Wei, arXiv:cond-mat/0403409), while its gaps are usually too narrow, and its spin splittings have had only one test against measurement (Sakano et al., arXiv:1205.3005)."}, "notes": ["The bands, and so the gap, were made self-consistent with spin–orbit coupling, with no atom moved.", "The crystal has an inversion, which with time reversal keeps every level twofold, so no band's spins are split.", "Coordinates of k are in the reciprocal axes of the conventional cell.", "The remaining notes are on the crystal's structure and ground state.", "r²SCAN binds monovalent Cu in oxides too weakly against divalent Cu and the metal, by about 0.1 eV for each Cu atom in our test against measurement. So it makes Cu₂O unstable against CuO and Cu, though the real one is stable.", "r²SCAN+rVV10 puts Cu's and Ag's filled d levels too high, so such a compound's gap is typically 0.8 to 1.5 eV too narrow, and can close."], "structure": {"cell": {"a": 10.955, "b": 4.388, "c": 13.924, "beta": 91.61}, "sites": [["Ba", "2e", 0.0825, 0.25, 0.4045], ["Ba", "2e", 0.202, 0.25, 0.8951], ["Ba", "2e", 0.5922, 0.25, 0.3214], ["Ba", "2e", 0.6685, 0.25, 0.8555], ["Cu", "2e", 0.1665, 0.25, 0.6538], ["Cu", "2e", 0.5668, 0.25, 0.0914], ["O", "2e", 0.0309, 0.25, 0.5811], ["O", "2e", 0.3019, 0.25, 0.7288], ["O", "2e", 0.4439, 0.25, 0.1738], ["O", "2e", 0.7109, 0.25, 0.0334], ["I", "2e", 0.0639, 0.25, 0.1428], ["I", "2e", 0.6505, 0.25, 0.5868]], "relaxed_in": "r²SCAN+rVV10", "starting_structure": "a measured one from the Crystallography Open Database"}, "values": {"r²SCAN_gap_without_the_coupling_eV": 2.62, "r²SCAN_gap_with_the_coupling_eV": 2.61, "valence_top_at": "near k = (0.5, 0.46, −0.5)", "conduction_bottom_at": "near k = (0.5, 0.46, −0.5)", "valence_spin_splitting_meV": 0, "valence_spin_splitting_coefficient_α_eV_Å": 0, "conduction_spin_splitting_meV": 0, "conduction_spin_splitting_coefficient_α_eV_Å": 0}, "ground_state": {"method": "r²SCAN+rVV10", "program": "dft", "energy_above_hull_meV_per_atom": 8, "magnetic_order": "none"}, "notes_on_the_results": {"notes": ["Without the coupling, neither edge is a threefold level that lies clear of the other bands, so no split-off energy is given."]}, "run_times": {"this_property": ["r²SCAN single point (24 atoms, 16 k-points): 22 s on 4 vCPUs (AMD EPYC).", "r²SCAN single point (24 atoms, 72 k-points): 21 s on 16 vCPUs (AMD EPYC).", "r²SCAN single point with band energies, 4 runs (24 atoms, 16 k-points): from 15 s (bands at 15 k-points) to 29 s (bands at 53 k-points) on 16 vCPUs (AMD EPYC), summing to 76 s.", "r²SCAN+SOC single point with band energies (24 atoms, 16 k-points, with a search for the band edges over many further k-points): 40 s on 16 vCPUs (AMD EPYC).", "Together these used 38 vCPU-minutes."]}}